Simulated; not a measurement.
{"formula": "BaAlNbO5", "space_group": "C2/c", "property": "point defect", "of": {"defect": "Nb on Al's site"}, "method": {"name": "DD-RSH-CAM supercell at one k-point, with the atoms held where r²SCAN left them after a search in PBEsol, and corrected for its size", "program": "VASP 6.6.1, with our DFT code for the band gap and the permittivities, and pydefect 0.10.1 for the correction"}, "notes": ["Charges from +2 to 0 were calculated, in a supercell of 80 atoms whose images lie 10.6 Å apart. There, at one mean-value k-point, away from Γ, VASP relaxed ten defect structures with PBEsol, and then, with r²SCAN, the best at each charge that the defect held. A relaxation stops, often at its first step in the second functional, once it is predicted to gain under 4 meV more in the first or 8 meV in the second, and that gain is counted. One that runs out of steps may have up to 50 meV left. The size correction (after Kumagai and Oba) uses a static permittivity of 13 to 146 by axis.", "VASP then ran DD-RSH-CAM on four of the defect's structures and on the perfect cell, with the atoms held. Those are the states that were stable in r²SCAN or might become so, with any other spin that lay lowest in PBEsol but that neither of the two could hold, and the hybrid hasn't tested any other charge. The valence-band top is the perfect cell's highest level, moved by r²SCAN's step from its k-point to the true top, and the gap of 5.9 eV is DD-RSH-CAM's by our DFT code. DD-RSH-CAM's share of exact exchange falls from 100% at short range to 24% at long range, which is the inverse of the crystal's electronic permittivity, and is half way between at 0.4 Å. Where a band edge is made of d levels whose shell isn't full, DD-RSH-CAM's gap can be far too wide: by 1 to 3 eV in the monoxides from MnO to NiO (Liu et al., 2020, J. Phys.: Condens. Matter 32, 015502). In our tests it is 0.7 eV too wide in TiO₂, whose shell is empty, and in LiCoO₂, whose cobalt has no moment, it is 6.5 eV where HSE06 gives 4.2.", "Each charge's spin was chosen at a k-point that splits degenerate levels, and in PBEsol unless another came close there, so a higher one may be the true one. Only the nearest neighbours are listed, so longer bonds may be left out.", "The remaining notes are on the crystal's structure and ground state.", "In a wide-gap oxide of Ti, V, Nb, Ta, Mo or W, the gap in r²SCAN is typically 0 to 15% below the measured edge of absorption, by our tests."], "caution": "Some of these results are doubtful; see the notes after them.", "structure": {"cell": {"a": 7.042, "b": 9.358, "c": 7.524, "beta": 114.39}, "sites": [["Ba", "4e", 0, 0.3321, 0.25], ["Al", "4e", 0, 0.6898, 0.25], ["Nb", "4a", 0, 0, 0], ["O", "4e", 0, 0.0556, 0.25], ["O", "8f", 0.0856, 0.1989, 0.605], ["O", "8f", 0.204, 0.4281, 0.8987]], "relaxed_in": "r²SCAN", "starting_structure": "a guess, made by putting other elements into a known structure and scaling its cell"}, "values": {"host_band_gap_eV": 5.88, "stable_charges": [2, 1, 0], "further_charges_may_be_stable": true, "transition_levels": [{"charges": "+2/+1", "above_valence_band_eV": 4.62, "below_conduction_band_eV": 1.26}, {"charges": "+1/0", "above_valence_band_eV": null, "below_conduction_band_eV": null}]}, "ground_state": {"method": "r²SCAN", "program": "our DFT code", "energy_above_hull_meV_per_atom": 56, "magnetic_order": "none"}, "notes_on_the_results": {"notes": ["As the Fermi level rises through the gap, the defect's charge goes from +2 to +1, then 0. (+2/+1) lies 4.62 eV above the valence-band top and 1.26 eV below the conduction-band bottom. (+1/0) isn't settled: at a charge of 0, a further electron may well be held like the one before it, but this method can't show by how much. It isn't known whether the defect can turn negative.", "Counting from the valence-band top, the study from r²SCAN's energies, in HSE06's gap of 4.5 eV, has (+2/+1) at 3.71 eV; (+1/0) not settled. That puts (+2/+1) 0.77 eV below HSE06's conduction-band bottom. That study's energy at a charge of +1 isn't plain r²SCAN's, whose self-interaction tends to spread a carrier. The trapped electron's energy is taken from its orbital, as calculated in the same structure without that carrier.", "At a charge of +2, it has 4 O at 1.85 to 1.89 Å, where Al had 4 O at 1.79 Å. At a charge of +1, with one unpaired electron and 73% of the atoms' spin on one Nb, it has 4 O at 1.86 to 1.89 Å, where Al had 4 O at 1.79 Å.", "At a charge of +2, DD-RSH-CAM leaves a force of 1.3 eV/Å, net of any in the perfect cell, on an atom, so that state might gain up to some tenths of an eV by relaxing. With self-interaction taken out, the study in r²SCAN traps an electron 0.77 eV from the conduction-band bottom, at a charge of +1. Methods can differ by half an eV or more on such a carrier, even on one structure.", "Where Nb has a partly filled d or f shell, its levels are less sure, since its structures and spins come from semilocal functionals, and a hybrid too can misplace such a shell. At a charge of 0 a state with two unpaired electrons lay lowest in PBEsol, but had some of its charge in a band. So the one that was kept, with no unpaired electrons, may be an excited state, and that charge more stable than it seems.", "These further numbers aren't settled. A state at a charge of 0 isn't counted, since a carrier is held only weakly or loosely, and a distortion that wasn't calculated might trap it. If it is counted, then by DD-RSH-CAM's own states, at +2, +1 and 0, (+1/0) lies 0.67 eV below the conduction-band bottom. The energy of so spread an electron depends on the cell. At its one k-point, the perfect crystal's lowest empty level lies 0.00 eV above the conduction-band bottom, and the electron gains up to 0.42 eV by exchange with itself."], "on_the_method": {"known_error": "This sort of defect wasn't checked systematically, but donors' levels deeper than 0.1 eV were 0.4 eV from measured ones on average, and anion vacancies' 0.2 eV."}}, "run_times": {"this_property": ["Our DFT code, r²SCAN DFPT permittivity and Born charges with their ground state (16 atoms, 45 k-points, further k-points of its own for the field's response): 21 s on 16 vCPUs (Intel Xeon).", "Our DFT code, RPA@r²SCAN dielectric matrix at one q-point with its ground state (16 atoms, 3 k-points, 942 empty bands, 150 eV screening cutoff): 17 s on 16 vCPUs (Intel Xeon).", "Our DFT code, DD-RSH-CAM single point (16 atoms, 24 k-points): 48 s on 16 vCPUs (Intel Xeon).", "Our DFT code, DD-RSH-CAM's screened stand-in single point with band energies (16 atoms, 24 k-points, bands at 5 k-points): 70 s on 16 vCPUs (Intel Xeon).", "Our DFT code, r²SCAN single point (16 atoms, 45 k-points): 12 s on 4 vCPUs (Intel Xeon).", "Our DFT code, HSE06 single point with band energies (16 atoms, 24 k-points, bands at 5 k-points): 64 s on 16 vCPUs (Intel Xeon).", "Our DFT code, r²SCAN single point with band energies (16 atoms, 84 k-points, bands at 4 k-points): 24 s on 4 vCPUs (Intel Xeon).", "Our DFT code, r²SCAN DFPT Γ-point phonons, permittivity and Born charges with their ground state (16 atoms, 45 k-points, further k-points of its own for the field's response): 67 s on 16 vCPUs (Intel Xeon).", "Our DFT code, r²SCAN DFPT Γ-point phonons with their ground state (16 atoms, 160 k-points): 63 s on 16 vCPUs (Intel Xeon).", "pydefect, finite-size charge corrections, 17 runs: 2 to 11 s each on 4 vCPUs, summing to 69 s.", "Its runs, timed or not, include those on the perfect crystal, and the semilocal search for the defect's structures."]}}